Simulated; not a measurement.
{"formula": "Fe4Ni3", "space_group": "P-1", "property": "relaxed structure and formation energy", "method": {"name": "r²SCAN", "program": "dft", "known_error": "On magnetic metals in our tests, it missed measured formation enthalpies by 0.08 eV per atom and volumes by 2% on average. Its competing phases and elements may have used one too. Put on one zero, their energies agreed within 0.13 meV per atom in nine of ten, but about one magnetic run in fifty ended in another state."}, "notes": ["A learned potential took the relaxation's first steps, and DFT finished it. No distortion of lower symmetry was looked for, except any that an order of spins or orbitals brings, so the crystal may be unstable against one.", "The hull is built from a list of measured and predicted phases of these elements, in the same method. Most of those were relaxed by a learned potential and then loosely by DFT, which in a few left the potential's cell as it was.", "In our tests the cohesive energies of 22 transition metals missed by 0.4 eV per atom on average, and a compound carries its elements' errors in proportion.", "The states at the Fermi level are averaged over about 0.1 eV.", "A label such as Fe1 counts that element's sites, in the structure's order.", "The formation energy is relative to ferromagnetic bcc Fe and ferromagnetic fcc Ni.", "Our list of phases has no other structure of this formula, so none was compared.", "r²SCAN puts the magnetic metals Cr, Fe and Co too low in energy beside many of their compounds, so one that has been made can seem unstable, most of all where that element is among its competing phases. In our tests, the formation energies of CoSb, Co₂P, Zr₂Co, HfCo₂, FeGe, FeSi and Cr₃Si lay about 0.1 to 0.2 eV per atom above measured ones, but those of Pt's alloys with Cr or Fe (CrPt₃, FePt, FePt₃ and Fe₃Pt) lay about as far below.", "r²SCAN can give a metal moments that are too large, or that the real one lacks, and can choose the wrong order."], "structure": {"cell": {"a": 5.012, "b": 5.665, "c": 6.175, "alpha": 67.91, "beta": 89.08, "gamma": 77.45}, "sites": [["Fe", "1a", 0, 0, 0], ["Fe", "1d", 0.5, 0, 0], ["Fe", "2i", 0.0785, 0.7103, 0.4334], ["Fe", "2i", 0.2192, 0.142, 0.2932], ["Fe", "2i", 0.3646, 0.5638, 0.148], ["Ni", "2i", 0.1402, 0.4305, 0.859], ["Ni", "2i", 0.2841, 0.8572, 0.7154], ["Ni", "2i", 0.4254, 0.2839, 0.5756]], "relaxed_in": "r²SCAN", "before_relaxation": {"source": "a calculated one from the Alexandria database", "space_group": "P-1", "cell": {"a": 5.065, "b": 5.625, "c": 6.181, "alpha": 68.77, "beta": 89.43, "gamma": 77.28}, "sites": [["Fe", "1a", 0, 0, 0], ["Fe", "1d", 0.5, 0, 0], ["Fe", "2i", 0.0759, 0.7123, 0.4315], ["Fe", "2i", 0.2165, 0.1417, 0.2894], ["Fe", "2i", 0.3614, 0.5671, 0.1455], ["Ni", "2i", 0.1414, 0.4312, 0.8575], ["Ni", "2i", 0.2859, 0.8579, 0.7138], ["Ni", "2i", 0.4251, 0.2856, 0.5731]]}}, "values": {"formation_energy_eV_per_atom": -0.064, "energy_above_hull_meV_per_atom": 29, "cohesive_energy_eV_per_atom": 4.72, "band_gap_eV": 0.0, "states_at_fermi_level_per_eV_per_atom": 0.69, "unenhanced_sommerfeld_coefficient_mJ_per_K2_per_mol_of_atoms": 1.62, "density_g_per_cm3": 8.39, "volume_Å3_per_atom": 11.3, "magnetic_order": "ferromagnetic", "kind_of_order_is_decided_in_this_method": true, "net_moment_μB_per_formula_unit": 13.36, "dimensions_of_bonding": 3, "is_polar": false, "nearest_neighbours_Å": {"Ni–Ni": 2.47, "Fe–Ni": 2.48}, "neighbours": {"Fe1": "4 Ni (2 at 2.50 and 2 at 2.52 Å) and 8 Fe (2 at 2.51, 2 at 2.54 and 4 at 2.58 Å) [cuboctahedron]", "Fe2": "6 Ni (2 at 2.49, 2 at 2.53 and 2 at 2.55 Å) and 6 Fe (2 at 2.51, 2 at 2.53 and 2 at 2.54 Å) [cuboctahedron]", "Fe3, Fe4 and Fe5": "7 Ni at 2.48 to 2.57 Å and 5 Fe at 2.48 to 2.58 Å [cuboctahedron]", "Ni1 and Ni2": "3 Ni at 2.47 to 2.55 Å and 9 Fe at 2.48 to 2.57 Å [cuboctahedron]", "Ni3": "8 Fe at 2.49 to 2.52 Å and 4 Ni (1 at 2.50, 1 at 2.51 and 2 at 2.55 Å) [cuboctahedron]"}, "lowest_mixture_of_other_formulas": [{"formula": "FeNi", "space_group": "P4/mmm", "share_of_atoms": 0.816, "formation_energy_eV_per_atom": -0.105, "structure_is_from": "the Materials Project"}, {"formula": "Fe8Ni", "space_group": "I4/mmm", "share_of_atoms": 0.184, "formation_energy_eV_per_atom": -0.044, "structure_is_from": "Alexandria"}], "energy_above_that_mixture_meV_per_atom": 29}, "notes_on_the_results": {"notes": ["The relaxed crystal is itself among the listed phases, one from Alexandria."]}, "run_times": {"relaxation_and_ground_state": ["The learned potential PET-OMat, first guess at the structure, which DFT may not use (14 atoms): 8 s on 4 vCPUs (AMD EPYC).", "r²SCAN single point, 35 runs: from 22 s (14 atoms, 60 k-points, spin-polarised) to 5.8 min (28 atoms, 144 k-points, spin-polarised, light settings) on 4 vCPUs, summing to 62 min.", "r²SCAN single point, 9 runs (spin-polarised): from 17 s (14 atoms, 288 k-points, light settings) to 91 s (28 atoms, 144 k-points, light settings) on 16 vCPUs, summing to 6.8 min.", "r²SCAN single point, 2 runs (28 atoms, 144 k-points, spin-polarised, light settings): 3 to 4 s each on one H100 GPU.", "r²SCAN relaxation, 4 runs (spin-polarised): from 88 s (14 atoms, 560 k-points, 4 steps) to 2.6 min (28 atoms, 120 k-points, 9 steps) on 16 vCPUs, summing to 7.5 min.", "r²SCAN single point (14 atoms, 288 k-points, spin-polarised, light settings): 3.5 min on 4 vCPUs (AMD EPYC 9R45).", "r²SCAN single point with band energies (14 atoms, 560 k-points, bands at 248 k-points, spin-polarised): 5 s on one H100 GPU.", "r²SCAN single point with band energies, 2 runs (14 atoms, 560 k-points, bands at 247 k-points, spin-polarised): 54 to 62 s each on 16 vCPUs (AMD EPYC).", "Together these used 8.7 vCPU-hours and 12 s of an H100."]}}